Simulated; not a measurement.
{"formula": "WFeCo2", "space_group": "P4/mmm", "property": "magnetic moments under pressure", "method": {"name": "r²SCAN, from cells of slightly less and more volume with the shape and atoms relaxed, at 0 K", "program": "dft", "known_error": "In our tests of r²SCAN on three strongly magnetic metals, the net moment's fall with pressure was within 12% of the measured one in two of them, but three times too small in YFe₂, and in 29 crystals whose d ln m/d ln V was 1 or more, another meta-GGA found no magnetic order in half, and typically differed by a factor of two in the rest."}, "notes": ["The values leave out spin–orbit coupling.", "The remaining notes are on the crystal's structure and ground state.", "r²SCAN puts the magnetic metals Cr, Fe and Co too low in energy beside many of their compounds, so one that has been made can seem unstable, most of all where that element is among its competing phases.", "r²SCAN can give a metal moments that are too large, or that the real one lacks, and can choose the wrong order."], "values": {"log_moment_slope_with_log_volume": 1.17, "hydrostatic_bulk_modulus_GPa": 266}, "structure": {"cell": {"a": 3.624, "c": 3.535}, "sites": [["W", "1a", 0, 0, 0], ["Fe", "1c", 0.5, 0.5, 0], ["Co", "2e", 0, 0.5, 0.5]], "relaxed_in": "r²SCAN", "starting_structure": "a calculated one from the Alexandria database"}, "ground_state": {"method": "r²SCAN", "program": "dft", "energy_above_hull_meV_per_atom": 296, "magnetic_order": "ferromagnetic"}, "notes_on_the_results": {"notes": ["With 2% less and more volume (steps of 0.02 in ln V), and the shape and atoms relaxed, in the same magnetic order, the pressure changes by +5.58 and −5.08 GPa, which is a bulk modulus of 266 GPa. Each 1% of volume changes a by 0.36% and c by 0.27%.", "The integral of the spin density's size, which is 0.90 μB per atom, changes by −2.32% when squeezed and by +2.38% when stretched, so d ln m/d ln V is 1.17. The net moment changes by −0.010 and +0.009 μB per formula unit."]}, "run_times": {"this_property": ["r²SCAN relaxation in a fixed cell, 5 runs (4 atoms, 4,212 k-points, spin-polarised, 1 step): 13 to 23 s each on 16 vCPUs (Intel Xeon), summing to 81 s."]}}